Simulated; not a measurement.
{"formula": "Ni3S4", "space_group": "C2/m", "property": "plasma frequency and Fermi velocity", "method": {"name": "r²SCAN", "program": "The DFT code and BoltzTraP2 26.3.1", "known_error": "In our tests on 28 metals, its plasma frequencies missed the measured ones by 13% in the median and were mostly too high, most of all in the magnets Fe and FeSn, at 1.7 and 2.6 times the measured."}, "notes": ["BoltzTraP2 interpolated the bands from 1566 irreducible k-points. The sums over the Fermi surface are at 300 K, without spin–orbit coupling. The plasma frequency is Drude's, unscreened. All electrons are taken to have one mean free path λ, which isn't calculated. Correlations that make electrons heavier are left out.", "These are the figures of the magnetic order that is given, and can change much with that order.", "The remaining notes are on the crystal's structure and ground state.", "Without a U, r²SCAN can turn an insulating sulfide or selenide with moments into a metal, as r²SCAN did GaV₄S₈ in our tests, though most such metals had no gap in HSE06 either.", "r²SCAN can give a metal moments that are too large, or that the real one lacks, and can choose the wrong order."], "values": {"plasma_frequency_eV": 3.15, "rms_fermi_velocity_1e5_m_per_s": 3.41, "resistivity_times_mean_free_path_1e-16_ohm_m2": 18.1, "lowest_plasma_frequency_eV": 2.99, "highest_plasma_frequency_eV": 3.28, "resistivity_times_mean_free_path_along_best_axis_1e-16_ohm_m2": 16.6, "resistivity_times_mean_free_path_along_worst_axis_1e-16_ohm_m2": 20.0, "spin_polarisation_of_current_percent": 53}, "structure": {"cell": {"a": 11.733, "b": 3.421, "c": 5.842, "beta": 118.38}, "sites": [["Ni", "2a", 0, 0, 0], ["Ni", "4i", 0.2628, 0, 0.2765], ["S", "4i", 0.1245, 0, 0.4538], ["S", "4i", 0.3642, 0, 0.0216]], "relaxed_in": "r²SCAN", "starting_structure": "a calculated one from the Alexandria database"}, "ground_state": {"method": "r²SCAN", "program": "dft", "energy_above_hull_meV_per_atom": 82, "magnetic_order": "ferrimagnetic"}, "notes_on_the_results": {"notes": ["The plasma frequency is 3.28 eV along b, 3.18 at 10° from the normal to the bc plane and 2.99 at 10° from c, with a root mean square of 3.15.", "The resistivity times λ is 16.6 × 10⁻¹⁶ Ω m² along b, 18.1 at 11° from the normal to the bc plane and 20.0 at 11° from c, with a harmonic mean of 18.1.", "The mean plasma frequency is 2.76 eV for the majority spin and 1.52 eV for the minority spin, which add in squares. In these sums the two spins have 0.37 and 0.11 states per eV and atom, with root-mean-square velocities of 3.40 and 3.46 × 10⁵ m/s. With one relaxation time, the current's spin polarisation is 53%, in favour of the majority spin.", "The remaining notes are on the crystal's structure and ground state.", "The crystal lies 82 meV per atom above another structure of this formula, a measured one (COD 9009863) in space group Fd-3m."]}, "run_times": {"this_property": ["r²SCAN single point with band energies, 6 runs (7 atoms, 960 k-points, spin-polarised): from 30 s (bands at 214 k-points) to 63 s (bands at 783 k-points) on 16 vCPUs (Intel Xeon), summing to 4.1 min.", "BoltzTraP2, band interpolation and Boltzmann transport, 3 runs (7 atoms): from 5 s (8 bands, 214 irreducible k-points) to 26 s (9 bands, 1,566 irreducible k-points) on 4 vCPUs (Intel Xeon), summing to 36 s.", "Together these used 68 vCPU-minutes."]}}